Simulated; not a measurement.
{"formula": "AgF2", "space_group": "Pbca", "property": "infrared spectrum", "method": {"name": "r²SCAN, from the harmonic vibrations at Γ and the Born charges, with those charges from Berry phases, and with the electronic permittivity in HSE06", "program": "dft", "known_error": "In our tests of r²SCAN on 200 measured infrared and Raman lines of 41 crystals, half of the frequencies were within 1.6% and nine in ten within 7%, soft ones worst, but no intensity was compared with a measurement; none of those tests was on a magnet."}, "notes": ["In our tests HSE06's electronic permittivity was 5% below the measured one in MnO, and 7 to 25% below PBEsol+U's in four oxides.", "By symmetry, the optical modes are 3Ag + 3B1g + 3B2g + 3B3g, seen in Raman spectra alone; 5B1u + 5B2u + 5B3u, seen in infrared spectra alone; and 6Au, seen in neither.", "The lines are at their harmonic, transverse frequencies. Stability away from Γ wasn't calculated. Intensities are areas, averaged over directions and for a mole of the formula as it's written. A relative one has the largest as 100, and is null where symmetry forbids the line. Brackets give the direction of the field that is absorbed. Only the main shares of the kinetic energy are given. A line with no motion named may still stretch bonds.", "The remaining notes are on the crystal's structure and ground state.", "r²SCAN can choose the wrong magnetic order, or give one to a crystal that really has none."], "caution": "The crystal's structure or ground state is in some doubt; see the notes after the results.", "values": {"infrared_active_lines": 15, "strongest_line_cm-1": 441, "its_intensity_km_per_mol": 331, "total_intensity_km_per_mol": 751, "highest_polar_longitudinal_frequency_cm-1": 532, "lines": [{"frequency_cm-1": 31, "symmetry": "B1u (∥ c)", "relative_intensity": 0, "raman_active": false, "kinetic_energy": "Ag 68%, F 32%"}, {"frequency_cm-1": 55, "symmetry": "Ag", "relative_intensity": null, "raman_active": true, "kinetic_energy": "F 100%"}, {"frequency_cm-1": 74, "symmetry": "Au", "relative_intensity": null, "raman_active": false, "kinetic_energy": "Ag 89%"}, {"frequency_cm-1": 88, "symmetry": "B3u (∥ a)", "relative_intensity": 1, "raman_active": false, "kinetic_energy": "Ag 90%"}, {"frequency_cm-1": 93, "symmetry": "B2u (∥ b)", "relative_intensity": 0, "raman_active": false, "kinetic_energy": "Ag 92%"}, {"frequency_cm-1": 95, "symmetry": "Au", "relative_intensity": null, "raman_active": false, "kinetic_energy": "Ag 90%"}, {"frequency_cm-1": 114, "symmetry": "B3g", "relative_intensity": null, "raman_active": true, "kinetic_energy": "F 100%"}, {"frequency_cm-1": 123, "symmetry": "B2g", "relative_intensity": null, "raman_active": true, "kinetic_energy": "F 100%"}, {"frequency_cm-1": 129, "symmetry": "B1u (∥ c)", "relative_intensity": 12, "raman_active": false, "kinetic_energy": "Ag 63%, F 37%"}, {"frequency_cm-1": 134, "symmetry": "B3u (∥ a)", "relative_intensity": 0, "raman_active": false, "kinetic_energy": "F 70%, Ag 30%"}, {"frequency_cm-1": 154, "symmetry": "B2u (∥ b)", "relative_intensity": 0, "raman_active": false, "kinetic_energy": "Ag 63%, F 37%"}, {"frequency_cm-1": 157, "symmetry": "Au", "relative_intensity": null, "raman_active": false, "kinetic_energy": "Ag 70%, F 30%"}, {"frequency_cm-1": 167, "symmetry": "B2u (∥ b)", "relative_intensity": 1, "raman_active": false, "kinetic_energy": "F 78%, Ag 22%"}, {"frequency_cm-1": 170, "symmetry": "B1g", "relative_intensity": null, "raman_active": true, "kinetic_energy": "F 100%"}, {"frequency_cm-1": 180, "symmetry": "B3u (∥ a)", "relative_intensity": 9, "raman_active": false, "kinetic_energy": "F 65%, Ag 35%"}, {"frequency_cm-1": 187, "symmetry": "B1u (∥ c)", "relative_intensity": 0, "raman_active": false, "kinetic_energy": "F 72%, Ag 28%"}, {"frequency_cm-1": 189, "symmetry": "Au", "relative_intensity": null, "raman_active": false, "kinetic_energy": "F 95%"}, {"frequency_cm-1": 210, "symmetry": "Ag", "relative_intensity": null, "raman_active": true, "kinetic_energy": "F 100%"}, {"frequency_cm-1": 232, "symmetry": "B2g", "relative_intensity": null, "raman_active": true, "kinetic_energy": "F 100%"}, {"frequency_cm-1": 240, "symmetry": "B1g", "relative_intensity": null, "raman_active": true, "kinetic_energy": "F 100%"}, {"frequency_cm-1": 280, "symmetry": "B3g", "relative_intensity": null, "raman_active": true, "kinetic_energy": "F 100%"}, {"frequency_cm-1": 294, "symmetry": "B1u (∥ c)", "relative_intensity": 18, "raman_active": false, "kinetic_energy": "Ag 51%, F 49%", "motion": "stretches Ag–F"}, {"frequency_cm-1": 296, "symmetry": "B3u (∥ a)", "relative_intensity": 5, "raman_active": false, "kinetic_energy": "Ag 55%, F 45%"}, {"frequency_cm-1": 306, "symmetry": "Au", "relative_intensity": null, "raman_active": false, "kinetic_energy": "F 68%, Ag 32%"}, {"frequency_cm-1": 310, "symmetry": "Ag", "relative_intensity": null, "raman_active": true, "kinetic_energy": "F 100%", "motion": "stretches Ag–F"}, {"frequency_cm-1": 327, "symmetry": "B3g", "relative_intensity": null, "raman_active": true, "kinetic_energy": "F 100%", "motion": "stretches Ag–F"}, {"frequency_cm-1": 330, "symmetry": "B2u (∥ b)", "relative_intensity": 0, "raman_active": false, "kinetic_energy": "F 68%, Ag 32%"}, {"frequency_cm-1": 380, "symmetry": "B2g", "relative_intensity": null, "raman_active": true, "kinetic_energy": "F 100%", "motion": "stretches Ag–F"}, {"frequency_cm-1": 382, "symmetry": "B1g", "relative_intensity": null, "raman_active": true, "kinetic_energy": "F 100%", "motion": "stretches Ag–F"}, {"frequency_cm-1": 441, "symmetry": "B2u (∥ b)", "relative_intensity": 100, "raman_active": false, "kinetic_energy": "F 83%, Ag 17%", "motion": "stretches Ag–F"}, {"frequency_cm-1": 449, "symmetry": "B3u (∥ a)", "relative_intensity": 78, "raman_active": false, "kinetic_energy": "F 85%, Ag 15%", "motion": "stretches Ag–F"}, {"frequency_cm-1": 453, "symmetry": "B1u (∥ c)", "relative_intensity": 0, "raman_active": false, "kinetic_energy": "F 85%, Ag 15%", "motion": "stretches Ag–F"}, {"frequency_cm-1": 457, "symmetry": "Au", "relative_intensity": null, "raman_active": false, "kinetic_energy": "F 85%", "motion": "stretches Ag–F"}]}, "structure": {"cell": {"a": 5.145, "b": 5.622, "c": 5.782}, "sites": [["Ag", "4a", 0, 0, 0], ["F", "8c", 0.1872, 0.1978, 0.37]], "relaxed_in": "r²SCAN", "starting_structure": "a measured one from the Crystallography Open Database"}, "ground_state": {"method": "r²SCAN", "program": "dft", "energy_above_hull_meV_per_atom": 0, "magnetic_order": "antiferromagnetic"}, "notes_on_the_results": {"notes": ["The Born charges, as means over directions and each element's atoms, are 2.38 for Ag and −1.19 for F.", "The remaining notes are on the crystal's structure and ground state.", "Without a U, the gap in r²SCAN of a compound with moments on an open d shell can be several times too narrow."]}, "run_times": {"this_property": ["r²SCAN finite-difference Γ-point phonons with their ground state (12 atoms, 128 k-points, spin-polarised): 4.8 min on 16 vCPUs (AMD EPYC).", "r²SCAN single point with Berry-phase polarisation, 10 runs (12 atoms, 7×7×7 k-mesh, spin-polarised): 45 s to 1.9 min each on 16 vCPUs (AMD EPYC), summing to 15 min.", "HSE06 single point (12 atoms, 54 k-points, spin-polarised): 31 s on 16 vCPUs (AMD EPYC).", "HSE06 DFPT permittivity and Born charges with their ground state (12 atoms, 54 k-points, 96-point k-mesh for the field's response in a reduced basis, 3×3×3 k-mesh for the exact exchange in that response, spin-polarised): 69 min on 32 vCPUs (AMD EPYC).", "Together these used 42 vCPU-hours."]}}